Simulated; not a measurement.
{"material": "amorphous SiO₂/largely crystalline HfO₂ with an oxide layer of 75% Sr and 25% Tc", "family": "dipole layers between amorphous silica and largely crystalline hafnia", "design": {"dopant": "Tc", "codopant": "Sr", "share": 75}, "added_cations_1e14_per_cm2": {"Sr": 5.44, "Tc": 1.81}, "method": "Learned potentials made this structure. NEP89 quenched the two films, and PET-MAD relaxed them, and then, with every mass set to 25 u, melted the middle of the stack at 5000 K, held it at 3200 K for 4.5 ps, cooled it to 1400 K in 9 ps and then to 100 K, and relaxed it. r²SCAN at 500 eV (PAW, Γ point, dipole correction) then relaxed it for up to 12 steps, towards 0.12 eV/Å. Atoms tagged 0 stayed where the potentials put them, and those tagged 2 moved as one body. The undoped stacks' and crystalline oxides' values were calculated beforehand in the DFT code, with the same PAW files. A threshold shift is the vacuum step of a blank, which is the same stack with a layer of HfO₂, less this stack's. In trials with Tc alone, no chain of bonds joined the silica to the hafnia in 8 of 11 cells. The shift of such a cell is that of two separate faces with the oxide between them, and not of a bonded gate stack.", "check_against_measurements": "This method missed its check: for six elements, differences between mean shifts were 0.32 V off, where 0.25 was allowed and predicting no change gives 0.44. That supports a large change's direction, and not its size. The other quantities are unchecked. Measured with Sr alone, in other stacks: the most negative of five caps of unknown dose (Kirsch et al., Applied Physics Letters, 2008), whose shifts were 0.25 to 0.6 V in size (Sivasubramani et al., VLSI Symposium 2007). No measured shift was compared for Tc.", "limits": "There is no silicon channel, gate metal or fixed charge, and the layer was put at the interface by hand. The potentials have no explicit long-range electrostatics. PET-MAD's energies favour large dipoles more than r²SCAN's do, so it probably exaggerates differences between layers. The slab's free faces can set its gap. The melt's height is fixed by an assumed volume for each oxide, which the added thickness mostly repeats.", "note": "This is one small glass. Its step scatters from glass to glass by 0.6 to 1.2 V, depending on the layer, so only the mean of many is a prediction. A state's shares are as the DFT code divides it among the atoms, and another division would give other shares.", "zero_of_the_shifts": "The blank only adds HfO₂ to HfO₂, which should shift nothing, yet its vacuum step lies 0.26 ± 0.05 V from that of the stack with no layer, for an unknown cause. So the zero of these shifts is unsure by about that much, and those from the blank were mostly more negative than the measured ones.", "threshold_shift_of_all_cells_V": {"mean": -0.883, "standard_error": 0.09, "cells": 110, "mean_from_the_stack_with_no_layer": -0.602}, "r2SCAN": {"vacuum_step_hafnia_less_silica_eV": -1.1, "slab_gap_eV": 1.964, "highest_filled_state_shares": {"O": 0.93, "Si": 0.0, "Hf": 0.06, "Sr": 0.01, "Tc": 0.0}, "lowest_empty_state_shares": {"O": 0.49, "Si": 0.0, "Hf": 0.02, "Sr": 0.01, "Tc": 0.48}, "threshold_shift_V": -0.288, "largest_force_left_eV_per_angstrom": 0.107, "dopants": {"Sr": {"effective_coordination_number": 5.04, "oxygen_bond_angstrom": 2.527, "share_of_its_oxygens_on_Si": 0.48, "share_of_its_oxygens_on_Hf": 0.3}, "Tc": {"effective_coordination_number": 3.97, "oxygen_bond_angstrom": 1.741, "share_of_its_oxygens_on_Si": 0.0, "share_of_its_oxygens_on_Hf": 0.25}}, "Si_O_Si_bridges": 45, "oxygens_on_one_Si": 6, "O_O_bonds": 0}, "structure_from_the_learned_potentials": {"cell_angstrom": [10.5, 10.5, 30.0], "elements": "O O O Si O O Si Si O O O O O O Si O O Si Si O O O Si O O Si Si Si Si O O O Si Si O O O O O O O O O Si O Si O O O O O O Si Si Si O Si O Si O Si O O Si O Si Si O O O O O O O Hf O O O Hf O O O Hf O O O O Hf Hf Hf O Hf Hf Hf O Hf Hf O Hf O Hf Hf O O O Hf Hf O O O O O Hf O O O Hf O O O Hf Hf O Hf O Hf Hf O O O O O O O O O Hf O O O O O O O O O O O O Sr O Sr Sr Sr O Tc O Sr O O O Tc O Sr O", "tags": "001010111011001110000110000011110101011110001100110011000111111100001100212122211211121222112121112111212212211112122212222121111112221122221212111111111111111111111", "positions_angstrom": [[1.993, 1.491, 8.872], [4.124, 2.274, 7.475], [1.395, 0.185, 11.426], [9.264, 4.665, 5.951], [8.827, 9.088, 10.218], [5.684, 2.677, 5.444], [4.48, 10.098, 9.499], [4.205, 4.072, 11.127], [8.063, 1.037, 10.278], [8.797, 4.752, 7.505], [7.202, 8.083, 12.016], [0.347, 5.764, 9.691], [2.145, 7.383, 7.935], [10.11, 0.345, 8.627], [6.577, 5.581, 10.057], [9.777, 7.885, 12.528], [3.506, 3.666, 9.709], [0.971, 0.713, 7.865], [4.201, 2.12, 5.869], [4.209, 0.537, 5.507], [8.827, 8.846, 5.96], [4.254, 2.803, 12.111], [8.663, 10.391, 9.266], [0.707, 1.694, 6.582], [6.186, 9.282, 5.94], [2.077, 8.446, 6.702], [9.853, 7.606, 6.27], [4.667, 9.713, 6.328], [4.649, 1.262, 11.829], [4.685, 7.633, 12.214], [8.1, 5.85, 10.572], [6.558, 4.74, 8.704], [0.854, 7.152, 8.9], [9.573, 5.014, 10.478], [7.365, 2.613, 7.574], [5.813, 4.542, 11.078], [4.688, 10.034, 7.916], [3.115, 9.306, 9.812], [2.253, 8.694, 12.333], [0.897, 8.183, 10.134], [3.682, 0.376, 12.777], [10.065, 7.369, 7.897], [2.804, 2.816, 5.296], [7.881, 3.848, 8.492], [4.398, 1.056, 10.213], [7.801, 1.1, 11.915], [1.689, 9.894, 7.307], [1.978, 3.761, 7.573], [9.962, 4.775, 11.988], [5.805, 6.956, 9.967], [3.549, 8.567, 6.027], [7.71, 10.076, 7.964], [2.164, 10.283, 12.886], [4.274, 6.3, 13.091], [2.926, 2.761, 8.442], [8.186, 3.61, 5.278], [1.425, 3.113, 6.188], [5.657, 9.411, 10.356], [8.688, 8.766, 11.841], [8.561, 10.273, 12.551], [5.832, 8.05, 11.187], [8.35, 2.313, 12.792], [6.188, 0.974, 12.152], [1.878, 9.236, 10.82], [9.304, 6.249, 5.534], [7.235, 2.443, 5.952], [7.643, 9.903, 6.353], [7.726, 0.898, 5.662], [8.914, 3.665, 9.737], [3.507, 5.316, 11.904], [0.268, 4.088, 5.617], [0.856, 7.983, 5.719], [8.298, 4.832, 24.67], [9.088, 8.322, 20.898], [1.754, 3.079, 24.294], [1.383, 0.022, 14.225], [8.296, 1.332, 24.666], [0.282, 10.08, 22.908], [9.669, 8.329, 23.195], [7.047, 4.594, 20.369], [9.269, 6.41, 18.943], [0.28, 3.081, 22.907], [5.457, 5.032, 19.196], [4.53, 9.837, 15.412], [2.824, 1.893, 16.751], [3.005, 10.087, 22.711], [4.083, 8.315, 21.011], [1.754, 10.08, 24.296], [1.755, 6.578, 24.29], [7.005, 6.579, 24.298], [9.332, 10.232, 19.038], [2.913, 3.105, 20.496], [4.421, 8.332, 23.192], [5.164, 8.352, 19.109], [3.049, 8.332, 24.662], [8.172, 10.248, 20.596], [8.182, 6.416, 20.606], [6.216, 5.292, 17.452], [7.001, 3.079, 24.295], [5.564, 5.678, 13.826], [8.348, 3.086, 20.637], [0.321, 4.819, 19.134], [0.606, 1.331, 24.722], [1.073, 3.01, 14.957], [3.049, 4.829, 24.66], [9.668, 1.33, 23.195], [0.25, 1.319, 18.999], [5.857, 8.333, 24.722], [5.53, 3.079, 22.904], [4.023, 6.563, 18.925], [9.463, 1.33, 21.108], [0.312, 1.416, 17.03], [5.315, 1.138, 19.362], [3.007, 6.581, 22.706], [9.554, 3.067, 19.09], [5.533, 6.581, 22.908], [4.416, 1.329, 23.195], [0.608, 4.832, 24.72], [4.196, 1.272, 21.056], [8.256, 10.08, 22.711], [7.004, 10.08, 24.294], [9.666, 4.83, 23.195], [8.299, 8.33, 24.668], [2.636, 10.028, 20.576], [0.608, 8.327, 24.721], [2.699, 6.603, 20.561], [0.091, 8.319, 19.047], [3.953, 10.095, 18.96], [1.328, 6.608, 18.979], [1.53, 8.326, 20.81], [6.515, 6.972, 19.733], [8.255, 6.58, 22.712], [0.283, 6.579, 22.9], [5.856, 4.83, 24.719], [7.048, 1.624, 20.229], [4.578, 3.069, 19.142], [4.42, 4.83, 23.19], [5.855, 1.329, 24.721], [3.002, 3.075, 22.707], [3.047, 1.331, 24.67], [4.173, 4.882, 21.036], [8.252, 3.083, 22.71], [10.311, 8.373, 17.171], [5.535, 10.081, 22.902], [6.392, 9.767, 19.886], [5.741, 8.317, 17.245], [7.472, 9.471, 15.532], [1.356, 9.985, 18.905], [6.342, 1.283, 14.91], [1.989, 10.034, 16.546], [6.068, 0.715, 17.461], [7.981, 7.27, 16.995], [7.616, 4.593, 12.996], [1.104, 6.442, 12.718], [1.68, 4.76, 20.697], [6.068, 10.428, 15.879], [1.693, 1.381, 20.589], [4.492, 6.337, 16.122], [9.523, 4.847, 21.061], [0.366, 4.385, 17.123], [1.682, 3.132, 18.771], [1.718, 3.231, 16.539], [2.91, 4.469, 16.446], [9.74, 1.085, 14.598], [3.106, 6.62, 14.129]]}, "structure_after_r2SCAN": {"cell_angstrom": [10.5, 10.5, 30.0], "elements": "O O O Si O O Si Si O O O O O O Si O O Si Si O O O Si O O Si Si Si Si O O O Si Si O O O O O O O O O Si O Si O O O O O O Si Si Si O Si O Si O Si O O Si O Si Si O O O O O O O Hf O O O Hf O O O Hf O O O O Hf Hf Hf O Hf Hf Hf O Hf Hf O Hf O Hf Hf O O O Hf Hf O O O O O Hf O O O Hf O O O Hf Hf O Hf O Hf Hf O O O O O O O O O Hf O O O O O O O O O O O O Sr O Sr Sr Sr O Tc O Sr O O O Tc O Sr O", "tags": "001010111011001110000110000011110101011110001100110011000111111100001100212122211211121222112121112111212212211112122212222121111112221122221212111111111111111111111", "positions_angstrom": [[1.993, 1.491, 8.872], [4.124, 2.274, 7.475], [1.393, 0.197, 11.374], [9.264, 4.665, 5.951], [8.824, 9.116, 10.224], [5.684, 2.677, 5.444], [4.477, 10.121, 9.495], [4.164, 4.14, 11.09], [8.056, 1.072, 10.232], [8.797, 4.752, 7.505], [7.19, 8.077, 11.987], [0.343, 5.768, 9.683], [2.145, 7.383, 7.935], [10.11, 0.345, 8.627], [6.56, 5.615, 10.011], [9.755, 7.992, 12.581], [3.493, 3.704, 9.674], [0.971, 0.713, 7.865], [4.201, 2.12, 5.869], [4.209, 0.537, 5.507], [8.827, 8.846, 5.96], [4.172, 2.869, 12.072], [8.66, 10.406, 9.257], [0.707, 1.694, 6.582], [6.186, 9.282, 5.94], [2.077, 8.446, 6.702], [9.853, 7.606, 6.27], [4.667, 9.713, 6.328], [4.604, 1.341, 11.781], [4.663, 7.689, 12.17], [8.084, 5.879, 10.525], [6.558, 4.753, 8.672], [0.854, 7.152, 8.9], [9.555, 5.045, 10.472], [7.365, 2.613, 7.574], [5.775, 4.585, 11.029], [4.688, 10.034, 7.916], [3.131, 9.298, 9.808], [2.25, 8.723, 12.311], [0.881, 8.201, 10.114], [3.67, 0.426, 12.731], [10.065, 7.369, 7.897], [2.804, 2.816, 5.296], [7.881, 3.848, 8.492], [4.356, 1.092, 10.17], [7.772, 1.161, 11.86], [1.689, 9.894, 7.307], [1.978, 3.761, 7.573], [9.916, 4.847, 11.994], [5.794, 6.996, 9.923], [3.549, 8.567, 6.027], [7.71, 10.076, 7.964], [2.157, 10.319, 12.835], [4.236, 6.359, 13.031], [2.926, 2.761, 8.442], [8.186, 3.61, 5.278], [1.425, 3.113, 6.188], [5.67, 9.462, 10.352], [8.65, 8.814, 11.845], [8.455, 10.315, 12.524], [5.825, 8.08, 11.154], [8.365, 2.354, 12.73], [6.158, 1.126, 12.062], [1.878, 9.24, 10.794], [9.304, 6.249, 5.534], [7.235, 2.443, 5.952], [7.643, 9.903, 6.353], [7.726, 0.898, 5.662], [8.906, 3.681, 9.744], [3.466, 5.397, 11.835], [0.268, 4.088, 5.617], [0.856, 7.983, 5.719], [8.268, 4.649, 24.501], [9.073, 8.145, 20.724], [1.724, 2.896, 24.125], [1.353, 0.034, 14.159], [8.266, 1.149, 24.496], [0.253, 9.897, 22.739], [9.639, 8.146, 23.026], [7.033, 4.419, 20.197], [9.249, 6.238, 18.775], [0.251, 2.898, 22.737], [5.442, 4.852, 19.032], [4.48, 9.637, 15.272], [2.8, 1.702, 16.59], [2.976, 9.904, 22.541], [4.06, 8.133, 20.847], [1.725, 9.897, 24.127], [1.725, 6.395, 24.12], [6.976, 6.396, 24.128], [9.294, 10.051, 18.843], [2.895, 2.926, 20.325], [4.391, 8.149, 23.023], [5.143, 8.179, 18.966], [3.019, 8.149, 24.493], [8.154, 10.071, 20.414], [8.164, 6.236, 20.437], [6.205, 5.107, 17.299], [6.972, 2.896, 24.125], [5.519, 5.699, 13.743], [8.318, 2.905, 20.47], [0.288, 4.64, 18.958], [0.576, 1.148, 24.553], [1.076, 2.879, 14.8], [3.019, 4.646, 24.491], [9.639, 1.147, 23.025], [0.227, 1.151, 18.853], [5.828, 8.15, 24.553], [5.501, 2.896, 22.735], [4.004, 6.383, 18.758], [9.444, 1.146, 20.929], [0.291, 1.287, 16.882], [5.293, 0.957, 19.191], [2.977, 6.398, 22.537], [9.524, 2.889, 18.931], [5.503, 6.398, 22.738], [4.386, 1.146, 23.025], [0.578, 4.65, 24.551], [4.176, 1.085, 20.886], [8.227, 9.897, 22.542], [6.974, 9.897, 24.125], [9.637, 4.647, 23.026], [8.269, 8.147, 24.499], [2.616, 9.851, 20.412], [0.578, 8.144, 24.552], [2.68, 6.411, 20.392], [0.08, 8.136, 18.887], [3.925, 9.914, 18.796], [1.315, 6.422, 18.812], [1.511, 8.142, 20.64], [6.501, 6.8, 19.569], [8.225, 6.397, 22.543], [0.253, 6.396, 22.731], [5.827, 4.647, 24.55], [7.036, 1.445, 20.03], [4.56, 2.89, 18.988], [4.39, 4.647, 23.021], [5.825, 1.146, 24.552], [2.972, 2.892, 22.538], [3.018, 1.148, 24.501], [4.152, 4.713, 20.867], [8.223, 2.9, 22.541], [10.346, 8.173, 17.002], [5.505, 9.898, 22.732], [6.361, 9.598, 19.734], [5.7, 8.162, 17.096], [7.418, 9.247, 15.392], [1.328, 9.821, 18.754], [6.322, 1.071, 14.75], [1.96, 9.848, 16.397], [6.05, 0.528, 17.299], [7.946, 7.134, 16.845], [7.547, 4.57, 12.934], [1.039, 6.5, 12.776], [1.658, 4.571, 20.522], [6.025, 10.22, 15.724], [1.675, 1.208, 20.436], [4.425, 6.194, 16.046], [9.5, 4.666, 20.89], [0.319, 4.197, 16.96], [1.661, 2.943, 18.606], [1.704, 3.047, 16.391], [2.88, 4.298, 16.339], [9.719, 1.089, 14.537], [3.078, 6.665, 14.087]]}, "run_times": ["melt and quench of 2 cells with the learned potential PET-MAD, 64 runs (165 atoms): 2,570 to 5,866 s each on 4 vCPUs (AMD EPYC, Intel Xeon).", "r²SCAN relaxation, 127 runs (165 atoms): 171 to 1,228 s each on 16 vCPUs (AMD EPYC, Intel Xeon).", "HSE06 single point, 4 runs (165 atoms): 699 to 2,235 s each on 16 vCPUs (AMD EPYC, Intel Xeon)."]}